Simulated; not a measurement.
{"formula": "SrSn2Te4", "space_group": "Cmcm", "property": "plasma frequency and Fermi velocity", "method": {"name": "r²SCAN+rVV10", "program": "The DFT code and BoltzTraP2 26.3.1", "known_error": "In our tests on 28 metals, its plasma frequencies missed the measured ones by 13% in the median and were mostly too high, most of all in the magnets Fe and FeSn, at 1.7 and 2.6 times the measured."}, "notes": ["BoltzTraP2 interpolated the bands from 1450 irreducible k-points. The sums over the Fermi surface are at 300 K, without spin–orbit coupling. The plasma frequency is Drude's, unscreened. All electrons are taken to have one mean free path λ, which isn't calculated. Correlations that make electrons heavier are left out."], "caution": "Some of these results are doubtful; see the notes after them.", "structure": {"cell": {"a": 4.537, "b": 14.917, "c": 13.828}, "sites": [["Sr", "4c", 0, 0.0935, 0.25], ["Sn", "8f", 0, 0.3635, 0.0599], ["Te", "4a", 0, 0, 0], ["Te", "4c", 0, 0.441, 0.25], ["Te", "8f", 0, 0.2694, 0.641]], "relaxed_in": "r²SCAN+rVV10", "starting_structure": "a calculated one from the Alexandria database"}, "values": {"plasma_frequency_eV": 0.57, "rms_fermi_velocity_1e5_m_per_s": 2.78, "resistivity_times_mean_free_path_1e-16_ohm_m2": 472, "lowest_plasma_frequency_eV": 0.36, "highest_plasma_frequency_eV": 0.83, "resistivity_times_mean_free_path_along_best_axis_1e-16_ohm_m2": 240, "resistivity_times_mean_free_path_along_worst_axis_1e-16_ohm_m2": null}, "ground_state": {"method": "r²SCAN+rVV10", "program": "dft", "energy_above_hull_meV_per_atom": 75, "magnetic_order": "none"}, "notes_on_the_results": {"notes": ["The plasma frequency is 0.83 eV along c, 0.40 along b and 0.36 along a, with a root mean square of 0.57. On their own k-mesh, these sums have 0.054 states per eV and atom at the Fermi level.", "The resistivity times λ is 240 × 10⁻¹⁶ Ω m² along c, 806 along b and 1100 along a, with a harmonic mean of 472. A product of over 999 isn't given as a value, since it is only rough, and the k-mesh's noise can make it far too low.", "In this method it has few carriers, whose number rests on a slight overlap of the bands, so these figures are only rough.", "The remaining notes are on the crystal's structure and ground state.", "The ground state's bands, in r²SCAN+rVV10, touch or overlap only slightly, and that functional can close a real gap."]}, "run_times": {"this_property": ["r²SCAN+rVV10 single point with band energies, 9 runs (14 atoms, 96 k-points): from 15 s (bands at 40 k-points) to 84 s (bands at 1,450 k-points) on 16 vCPUs (AMD EPYC), summing to 7.7 min.", "BoltzTraP2, band interpolation and Boltzmann transport, 5 runs (14 atoms, 4 bands): from 2 s (40 irreducible k-points) to 10 s (1,450 irreducible k-points) on 4 vCPUs (Intel Xeon), summing to 20 s.", "Together these used 2.1 vCPU-hours."]}}